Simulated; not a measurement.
{"formula": "La3Cu11", "space_group": "Immm", "property": "Bader charges", "method": {"name": "r²SCAN, with Bader's analysis of the density", "program": "our DFT code", "known_error": "In our tests on over 100 crystals, our DFT code's and VASP's mean charges of an element differed by 0.01 e in the median, and by about 0.3 e at most, in perchlorates, where our DFT code's match a calculation with all the electrons."}, "notes": ["Sites are numbered by element in the order of the structure's list, and are given only where an element's atoms differ by 0.05 e or more.", "A Bader charge is not an oxidation state: in a salt it's usually smaller, and in an alloy it also counts how the atoms share the space.", "Our own script averages the atoms' charges, and gives any maximum of the density on a bond between two like atoms of a non-metal or metalloid to those atoms.", "Electrons between the atoms, as in an electride, count as an atom's unless the density has a maximum there."], "values": {"mean_charges_e": {"La": 1.42, "Cu": -0.39}, "charges_of_unlike_sites_e": {"La1": 1.47, "La2": 1.4, "Cu1": -0.31, "Cu2": -0.28, "Cu3": -0.38, "Cu4": -0.47}, "mean_basin_volumes_Å3": {"La": 21.1, "Cu": 15.7}}, "structure": {"cell": {"a": 4.224, "b": 9.03, "c": 12.359}, "sites": [["La", "2a", 0, 0, 0], ["La", "4i", 0, 0, 0.3063], ["Cu", "2d", 0.5, 0, 0.5], ["Cu", "4h", 0, 0.2144, 0.5], ["Cu", "8l", 0, 0.2802, 0.1136], ["Cu", "8l", 0, 0.3441, 0.3212]], "relaxed_in": "r²SCAN", "starting_structure": "a calculated one from the Alexandria database"}, "ground_state": {"method": "r²SCAN", "program": "our DFT code", "energy_above_hull_meV_per_atom": 22, "magnetic_order": "none"}, "run_times": {"this_property": ["Our DFT code, r²SCAN single point with Bader charges (14 atoms, 400 k-points): 23 s on 16 vCPUs (AMD EPYC)."]}}